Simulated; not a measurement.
{"material": "Pm-3m TbZn(110) on Fm-3m LaS(100)", "family": "joints between two conductors", "design": {"substrate": "LaS", "film": "TbZn", "fit": 1}, "method": "One abrupt interface between two stoichiometric slabs in vacuum, at 0 K, with the film strained to the substrate. Indices are on the axes of each space group's standard setting. Each crystal was relaxed beforehand in r²SCAN+rVV10 in VASP. The learned potential PET-MAD ranked its faces and endings, and with D3 chose the arrangement, and but for magnetic metals and some other magnets set the film's thinning and inner displacements and each slab's far face, which DFT holds as they are. r²SCAN+rVV10 in our DFT code (PAW, 480 eV, dipole correction) relaxed up to 6 Å on each side of the interface, and the same atoms of each slab alone, for up to three pairs of endings. The values are those of the pair with the highest work of separation less the cost of its two cuts, which is the potential's less what the bare slabs gain in DFT.", "check_against_measurements": {"summary": "The works were compared with published values for 30 pairs. The 6 pairs of solid elements, whose values rest on estimated surface energies, were 0.27 J/m² off (root mean square), but the 24 of a metal on a carbide, nitride or boride, mostly measured as liquid drops and then raised by 28% (the median by which the solid metals' calculated surface energies exceed their liquids' measured surface tensions), were 1.3 J/m² too high on average, and their differences hardly beat predicting none (1.15 against 1.26 J/m²). The work functions of 41 faces, nearly all of elements, were 0.31 eV off, and 0.11 eV too low on average. Works between other compounds, and the distance, are unchecked. About a fifth of the library was added after this comparison: most of its magnets, ordered alloys and semimetals, every crystal of over 24 atoms, and those with Pr, Nd or a noble gas.", "properties": {"work of separation": {"bar": "missed, with an error in a change of 1.18 J/m², against a bar of 0.45 and 1.44 for predicting no change", "least_change_taken_as_resolved": "1.45 J/m²"}, "contact potential": {"bar": "missed, with an error in a change of 0.41 eV, against a bar of 0.30 and 0.82 for predicting no change", "least_change_taken_as_resolved": "0.45 eV"}}}, "warnings": ["The 4f electrons of Tb are held in the core, as for a trivalent atom, by pslibrary's PAW files with an added f projector that was set by agreement with VASP.", "Nothing tests how far the two crystals would react in time, or whether this interface could be grown. Other faces, endings or oxygen contents can give very different values."], "caution": "Some of these results are doubtful; see the notes after them.", "substrate": {"formula": "LaS", "space_group": "Fm-3m", "lattice_lengths_A": [5.866, 5.866, 5.866], "face": "(100)", "cells_in_the_ending": 1, "outer_planes_before_relaxing": "LaS, LaS at 2.9 Å", "on_the_relaxed_bare_face": "each element's outermost atom lies at a depth of 0.0 Å for S and 0.3 Å for La", "bare_work_function_eV": 2.05}, "film": {"formula": "TbZn", "space_group": "Pm-3m", "lattice_lengths_A": [3.546, 3.546, 3.546], "face": "(110)", "cells_in_the_ending": 1, "outer_planes_before_relaxing": "TbZn, TbZn at 2.5 Å", "on_the_relaxed_bare_face": "each element's outermost atom lies at a depth of 0.0 Å for Tb and 0.1 Å for Zn", "note": "The lattice lengths are the unstrained crystal's, and the bare levels the strained film's.", "bare_work_function_eV": 3.68}, "fit": "6 cells of TbZn(110) on 6 of LaS(100), with [1-12] along [011], in 103.2 Å² and 108 atoms; the film is strained by +1.3% and −4.5% in the plane and +1.3% along its normal", "values": {"work_of_separation_J_per_m2": 1.2, "shortest_distance_across_A": 2.73, "contact_potential_eV": 1.64}, "standard_errors": {}, "definitions": {"work_of_separation_J_per_m2": "The energy to part the interface into two relaxed slabs, with the film still strained.", "shortest_distance_across_A": "The shortest distance between an atom of the substrate and one of the film.", "contact_potential_eV": "The film's work function less the substrate's, on the bare faces that join."}, "search": ["the learned potential PET-MAD, with D3's dispersion, relaxed 32 placings, and has a work of separation of 1.23 J/m² for this one", "LaS ends, before relaxing and in one cell of its face, in LaS, LaS at 2.9 Å", "TbZn ends, before relaxing and in one cell of its face, in TbZn, TbZn at 2.5 Å", "the potential has no spin, and was given Y in place of Tb"], "other_endings": [], "bonding": "shortest distance across 2.73 Å (Zn–S, the film's atom first); contacts within 1.17 times their covalent radii and 0.7 Å of both atoms' shortest: Tb–S 5.8 per nm² at 2.85–3.36 Å, Zn–La 7.8 per nm² at 3.13–3.70 Å, Tb–La 3.9 per nm² at 3.30–3.33 Å", "structure": {"cell_A": [[8.295, 0.0, 0.0], [0.0, 12.443, 0.0], [0.0, 0.0, 35.84]], "symbols": "La S La S La S La S La S La S La S La S La S La S La S La S La S La S La S La S La S La S La S La S La S La S La S La S Tb Zn Tb Zn Tb Zn Tb Zn Tb Zn Tb Zn Tb Zn Tb Zn Tb Zn Tb Zn Tb Zn Tb Zn Tb Zn Tb Zn Tb Zn Tb Zn Tb Zn Tb Zn Tb Zn Tb Zn Tb Zn Tb Zn Tb Zn Tb Zn Tb Zn Tb Zn Tb Zn Tb Zn Tb Zn Tb Zn", "substrate_atoms": 48, "positions_from_the_learned_potential_A": [[2.07, 2.08, 7.19], [8.29, 0.01, 6.95], [8.3, 0.0, 9.99], [2.07, 2.08, 10.0], [2.08, 2.08, 12.94], [0.01, 12.43, 12.91], [0.01, 12.41, 15.78], [2.08, 2.07, 16.2], [2.07, 6.23, 7.19], [8.29, 4.15, 6.95], [8.3, 4.15, 9.99], [2.07, 6.23, 10.0], [2.06, 6.24, 12.93], [0.01, 4.15, 12.96], [0.05, 4.06, 15.94], [1.95, 6.29, 15.88], [2.07, 10.38, 7.19], [8.29, 8.3, 6.95], [8.3, 8.3, 9.99], [2.07, 10.37, 10.0], [2.09, 10.35, 12.93], [8.29, 8.31, 12.98], [8.23, 8.43, 15.94], [2.21, 10.3, 15.87], [6.22, 2.08, 7.19], [4.15, 0.01, 6.95], [4.15, 0.0, 9.99], [6.22, 2.08, 10.0], [6.23, 2.08, 12.84], [4.14, 0.0, 12.96], [4.12, 0.08, 15.94], [6.22, 2.07, 15.65], [6.22, 6.23, 7.19], [4.15, 4.15, 6.95], [4.15, 4.15, 9.99], [6.22, 6.23, 10.0], [6.24, 6.22, 12.92], [4.14, 4.16, 12.91], [4.14, 4.18, 15.79], [6.3, 6.12, 15.85], [6.22, 10.38, 7.19], [4.15, 8.3, 6.95], [4.15, 8.3, 9.99], [6.22, 10.37, 10.0], [6.21, 10.37, 12.91], [4.16, 8.28, 12.98], [4.23, 8.15, 15.94], [6.16, 10.46, 15.83], [0.72, 7.23, 28.89], [3.49, 6.19, 28.8], [2.1, 5.16, 26.33], [2.1, 8.27, 26.41], [0.72, 7.24, 23.81], [3.48, 6.2, 23.81], [2.1, 5.16, 21.35], [2.09, 8.26, 21.31], [0.92, 7.0, 18.75], [3.63, 6.19, 18.73], [0.72, 1.01, 28.89], [3.49, 12.41, 28.8], [2.1, 11.38, 26.33], [2.1, 2.05, 26.41], [0.72, 1.02, 23.81], [3.48, 12.42, 23.81], [2.09, 11.38, 21.35], [2.1, 2.05, 21.34], [0.78, 0.98, 18.86], [3.57, 12.44, 18.96], [3.49, 9.3, 28.89], [6.25, 8.26, 28.8], [4.86, 7.23, 26.33], [4.86, 10.35, 26.41], [3.48, 9.31, 23.81], [6.25, 8.27, 23.81], [4.84, 7.29, 21.25], [4.91, 10.43, 21.24], [3.29, 9.52, 18.8], [6.24, 8.28, 18.76], [3.49, 3.08, 28.89], [6.25, 2.04, 28.8], [4.86, 1.01, 26.33], [4.86, 4.13, 26.41], [3.48, 3.09, 23.81], [6.25, 2.05, 23.81], [4.9, 1.07, 21.25], [4.91, 4.24, 21.25], [3.4, 3.11, 18.86], [6.25, 2.05, 18.42], [6.25, 11.37, 28.89], [0.72, 10.34, 28.8], [7.63, 9.31, 26.33], [7.63, 12.42, 26.41], [6.25, 11.38, 23.81], [0.72, 10.35, 23.81], [7.66, 9.25, 21.24], [7.58, 12.31, 21.26], [6.22, 11.25, 18.58], [0.56, 10.35, 18.7], [6.25, 5.15, 28.89], [0.72, 4.11, 28.8], [7.63, 3.08, 26.33], [7.63, 6.2, 26.41], [6.25, 5.16, 23.81], [0.72, 4.13, 23.81], [7.59, 3.03, 21.25], [7.59, 6.13, 21.23], [6.25, 5.3, 18.59], [0.62, 4.1, 18.95]], "relaxed_positions_A": [[2.07, 2.08, 7.19], [8.29, 0.01, 6.95], [8.3, 0.0, 9.99], [2.07, 2.08, 10.0], [2.07, 2.08, 12.97], [-0.0, 12.44, 12.91], [0.04, 12.42, 15.78], [2.07, 2.07, 16.17], [2.07, 6.23, 7.19], [8.29, 4.15, 6.95], [8.3, 4.15, 9.99], [2.07, 6.23, 10.0], [2.05, 6.23, 12.9], [-0.0, 4.15, 12.95], [0.05, 4.07, 15.91], [1.94, 6.31, 15.81], [2.07, 10.38, 7.19], [8.29, 8.3, 6.95], [8.3, 8.3, 9.99], [2.07, 10.37, 10.0], [2.09, 10.37, 12.88], [8.28, 8.31, 12.98], [8.23, 8.43, 15.94], [2.18, 10.3, 15.77], [6.22, 2.08, 7.19], [4.15, 0.01, 6.95], [4.15, 0.0, 9.99], [6.22, 2.08, 10.0], [6.22, 2.08, 12.85], [4.14, 0.01, 12.95], [4.09, 0.06, 15.93], [6.2, 2.08, 15.68], [6.22, 6.23, 7.19], [4.15, 4.15, 6.95], [4.15, 4.15, 9.99], [6.22, 6.23, 10.0], [6.23, 6.21, 12.89], [4.14, 4.16, 12.91], [4.08, 4.2, 15.8], [6.26, 6.13, 15.8], [6.22, 10.38, 7.19], [4.15, 8.3, 6.95], [4.15, 8.3, 9.99], [6.22, 10.37, 10.0], [6.21, 10.39, 12.89], [4.15, 8.29, 12.98], [4.2, 8.19, 15.94], [6.17, 10.48, 15.79], [0.73, 7.22, 28.9], [3.49, 6.18, 28.81], [2.11, 5.15, 26.33], [2.11, 8.27, 26.41], [0.72, 7.23, 23.82], [3.49, 6.19, 23.82], [2.11, 5.13, 21.39], [2.1, 8.22, 21.29], [1.0, 6.95, 18.69], [3.67, 6.17, 18.91], [0.73, 1.0, 28.9], [3.49, 12.4, 28.81], [2.11, 11.37, 26.33], [2.11, 2.05, 26.41], [0.72, 1.01, 23.82], [3.49, 12.42, 23.82], [2.1, 11.38, 21.39], [2.11, 2.03, 21.32], [0.79, 0.96, 18.88], [3.56, 12.41, 19.01], [3.49, 9.29, 28.9], [6.26, 8.26, 28.81], [4.87, 7.23, 26.33], [4.87, 10.34, 26.41], [3.49, 9.3, 23.82], [6.25, 8.27, 23.82], [4.87, 7.35, 21.31], [4.95, 10.52, 21.21], [3.29, 9.51, 18.85], [6.24, 8.27, 18.83], [3.49, 3.07, 28.9], [6.26, 2.03, 28.81], [4.87, 1.0, 26.33], [4.87, 4.12, 26.41], [3.49, 3.08, 23.82], [6.25, 2.05, 23.82], [4.92, 1.15, 21.23], [4.97, 4.35, 21.19], [3.4, 3.13, 18.87], [6.26, 2.04, 18.4], [6.26, 11.37, 28.9], [0.73, 10.33, 28.81], [7.64, 9.3, 26.33], [7.64, 12.41, 26.41], [6.25, 11.38, 23.82], [0.72, 10.34, 23.82], [7.68, 9.18, 21.25], [7.53, 12.2, 21.21], [6.21, 11.21, 18.55], [0.58, 10.4, 18.82], [6.26, 5.15, 28.9], [0.73, 4.11, 28.81], [7.64, 3.08, 26.33], [7.64, 6.19, 26.41], [6.25, 5.16, 23.82], [0.72, 4.12, 23.82], [7.58, 2.96, 21.25], [7.59, 6.04, 21.18], [6.29, 5.35, 18.55], [0.61, 4.12, 19.0]], "largest_force_eV_per_A": 0.05}, "notes_on_the_results": {"known_limit": "Where our DFT code holds a lanthanide's 4f shell in the core, it uses pslibrary's PAW files with an added f projector. That projector was set by agreement with VASP, so a repeat in VASP isn't wholly independent. "}, "run_times": ["structure search with the learned potential PET-MAD and D3 (108 atoms): 90 s on 16 vCPUs (Intel Xeon).", "r²SCAN+rVV10 relaxation of a slab in our DFT code, 3 runs (48 to 108 atoms): 33 to 204 s each on 16 vCPUs (AMD EPYC, Intel Xeon).", "r²SCAN+rVV10 single point of a slab in our DFT code, 3 runs (48 to 108 atoms): 50 to 382 s each on 16 vCPUs (AMD EPYC)."]}